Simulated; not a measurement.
{"formula": "LiNiF4", "space_group": "C2/m", "property": "effective masses", "method": {"name": "r²SCAN+U without spin–orbit coupling or phonons, as the bare bands' conductivity masses, averaged over each edge's carriers at 300 K", "program": "The DFT code and BoltzTraP2 26.3.1"}, "notes": ["A carrier's mass is the harmonic mean over directions.", "The distance to the next band is the least at one k-point, among the states within 0.1 eV of the edge.", "The moments are held in their order, which a real crystal may have lost at 300 K. Another order, even of nearly the same energy, can halve or double a heavy mass.", "These masses can depend strongly on the U, and with the same U two codes differed by a quarter in one of our tests. Real carriers in such a crystal may hop as small polarons, which are left out.", "The remaining notes are on the crystal's structure and ground state.", "In our tests on five chlorides and bromides, the gap in r²SCAN with a U was up to 1.5 eV too narrow. We have tested no fluoride, whose gap may be several eV too narrow.", "r²SCAN+U can choose the wrong magnetic order, or give one to a crystal that really has none."], "caution": "Some of these results are doubtful; see the notes after them.", "structure": {"cell": {"a": 6.612, "b": 6.144, "c": 2.981, "beta": 92.84}, "sites": [["Li", "2a", 0, 0, 0], ["Ni", "2d", 0, 0.5, 0.5], ["F", "4h", 0, 0.2098, 0.5], ["F", "4i", 0.3124, 0, 0.0219]], "relaxed_in": "r²SCAN+U (U = 2.4 eV on Ni)", "starting_structure": "a calculated one, made by putting other elements into a structure from the Materials Project or the Crystallography Open Database and relaxing it with the learned potential PET-OMat"}, "values": {"electron_mass_mₑ": 1.8, "electron_masses_by_direction_mₑ": {"along b": 0.82, "at 18° from [101]": 2.2, "at 23° from [10−1]": 30}, "electron_density_of_states_mass_mₑ": 3.2, "effective_density_of_conduction_states_at_300_K_per_cm3": 1.5e+20, "distance_to_the_next_conduction_band_of_its_spin_eV": 1.58, "hole_mass_mₑ": 4.7, "hole_masses_by_direction_mₑ": {"at 18° from c": 2.4, "at 18° from the normal to the bc plane": 7.7, "along b": 11}, "hole_density_of_states_mass_mₑ": 8.2, "effective_density_of_valence_states_at_300_K_per_cm3": 5.9e+20, "distance_to_the_next_valence_band_of_its_spin_eV": 0.14}, "ground_state": {"method": "r²SCAN+U", "program": "dft", "energy_above_hull_meV_per_atom": 8, "magnetic_order": "antiferromagnetic"}, "notes_on_the_results": {"notes": ["The gap of these bands, 1.52 eV, is well under HSE06's, 3.37, but HSE06 can overstate the gaps of such compounds, so either may be the nearer.", "The magnetic cell is twice as large as the crystal's primitive cell. That folds the bands, so the next band can be the same one, brought from another wavevector."], "on_the_method": {"known_error": "We have no test on magnets or on bands as narrow as its holes', whose masses depend strongly on the functional and the U, and whose real carriers often hop as small polarons."}}, "run_times": {"this_property": ["r²SCAN+U single point with band energies, 5 runs (12 atoms, 7×7×7 k-mesh, spin-polarised): from 17 s (bands at 119 k-points) to 34 s (bands at 320 k-points) on 16 vCPUs (Intel Xeon), summing to 2.1 min.", "BoltzTraP2, band interpolation and Boltzmann transport (12 atoms, 10 bands, 637 irreducible k-points): 15 s on 4 vCPUs (AMD EPYC).", "Together these used 34 vCPU-minutes."]}}